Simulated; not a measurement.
{"formula": "Ca2Pd3As", "space_group": "R-3m", "property": "plasma frequency and Fermi velocity", "method": {"name": "r²SCAN", "program": "The DFT code and BoltzTraP2 26.3.1", "known_error": "In our tests on 28 metals, its plasma frequencies missed the measured ones by 13% in the median and were mostly too high, most of all in the magnets Fe and FeSn, at 1.7 and 2.6 times the measured."}, "notes": ["BoltzTraP2 interpolated the bands from 231 irreducible k-points. The sums over the Fermi surface are at 300 K, without spin–orbit coupling. The plasma frequency is Drude's, unscreened. All electrons are taken to have one mean free path λ, which isn't calculated. Correlations that make electrons heavier are left out."], "values": {"plasma_frequency_eV": 4.74, "rms_fermi_velocity_1e5_m_per_s": 6.42, "resistivity_times_mean_free_path_1e-16_ohm_m2": 15.3, "lowest_plasma_frequency_eV": 3.92, "highest_plasma_frequency_eV": 6.06, "resistivity_times_mean_free_path_along_best_axis_1e-16_ohm_m2": 10.5, "resistivity_times_mean_free_path_along_worst_axis_1e-16_ohm_m2": 19.8}, "structure": {"cell": {"a": 5.559, "c": 12.626}, "sites": [["Ca", "6c", 0, 0, 0.3734], ["Pd", "9d", 0.5, 0, 0.5], ["As", "3a", 0, 0, 0]], "relaxed_in": "r²SCAN", "starting_structure": "a calculated one from the Alexandria database"}, "ground_state": {"method": "r²SCAN", "program": "dft", "energy_above_hull_meV_per_atom": 74, "magnetic_order": "none"}, "notes_on_the_results": {"notes": ["The plasma frequency is 3.92 eV in the ab plane and 6.06 along c, with a root mean square of 4.74. On their own k-mesh, these sums have 0.39 states per eV and atom at the Fermi level.", "The resistivity times λ is 19.8 × 10⁻¹⁶ Ω m² in the ab plane and 10.5 along c, with a harmonic mean of 15.3."]}, "run_times": {"this_property": ["r²SCAN single point with band energies, 2 runs (6 atoms, 500 k-points): 13 s (bands at 85 k-points) and 23 s (bands at 231 k-points) on 4 vCPUs (Intel Xeon).", "r²SCAN single point with band energies (6 atoms, 500 k-points, bands at 320 k-points): 10 s on 16 vCPUs (AMD EPYC).", "BoltzTraP2, band interpolation and Boltzmann transport, 2 runs (6 atoms, 5 bands): 7 s (85 irreducible k-points) and 7 s (231 irreducible k-points) on 4 vCPUs (AMD EPYC).", "Together these used 6.0 vCPU-minutes."]}}